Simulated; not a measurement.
{"formula": "SrZrO3", "space_group": "Pnma", "property": "an insulator's band gap by Slater's half-occupation idea, a semilocal stand-in for GW", "method": {"name": "the DFT-1/2 method, starting from the crystal as relaxed in r²SCAN", "program": "VASP 6.6.1; Quantum ESPRESSO 7.5 for the free atoms' tabulated potentials", "run_in": "PBEsol-1/2", "in_general": "Ferreira, Marques and Teles's method (2008) adds to PBEsol the change in an atom's potential on losing half an electron, cut off to give the widest gap. It is self-consistent, without spin–orbit coupling. Quantum ESPRESSO's atomic code gives that change in the potential, and VASP the levels. Our own scripts trim the change, add it to the PAW data, choose the shells and radii, and find the band edges.", "caveats": ["Its base functional and its rule for d shells were kept here partly because the alternatives overshot measured gaps further, and this crystal may have been among those compared."]}, "structure": {"cell": {"a": 5.839, "b": 8.209, "c": 5.794}, "sites": [["Sr", "4c", 0.0303, 0.25, 0.4933], ["Zr", "4a", 0, 0, 0], ["O", "4c", 0.4814, 0.25, 0.5744], ["O", "8d", 0.2147, 0.5393, 0.7145]], "relaxed_in": "r²SCAN", "starting_structure": "a measured one from the Crystallography Open Database"}, "values": {"band_gap_in_PBEsol-1/2_in_eV": 5.86, "excess_of_the_least_direct_gap_over_the_band_gap_in_PBEsol-1/2_in_eV": 0.04}, "notes_on_the_results": {"notes": ["Band gap in PBEsol-1/2, by VASP, on the structure that r²SCAN gave: 5.86 eV, indirect, from the zone-boundary point k = (0.5, 0, 0.5) to Γ. The least direct gap is 5.91 eV, at Γ. Here k is in the reciprocal axes of the conventional cell.", "In plain PBEsol, the valence top's projection on the atoms' orbitals is 94% O p. Half an electron was taken from O 2p.", "The radius was scanned on a coarser k-mesh, where plain PBEsol gives a gap of 3.69 eV. With O 2p's potential cut off at 1.24, 1.45 and 1.70 Å, the gap is 5.60, 5.86 and 5.61 eV, so 1.45 Å was taken.", "With the correction, the projection is 96% O p at the valence top, and 87% Zr d at the conduction bottom.", "Band gap in r²SCAN itself, by our DFT code in the ground state: 4.29 eV, indirect, from a point near k = (0, 0.08, 0.12) to Γ."]}, "run_times": {"this_calculation": ["VASP, PBEsol-1/2 ground state and band-edge search, with the coarser runs that choose the correction (20 atoms, 36 k-points): 6.7 min on 16 vCPUs (AMD EPYC)."]}}